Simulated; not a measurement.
{"formula": "CuAg2Zn8", "space_group": "C2/m", "property": "plasma frequency and Fermi velocity", "method": {"name": "r²SCAN", "program": "The DFT code and BoltzTraP2 26.3.1", "known_error": "In our tests on 28 metals, its plasma frequencies missed the measured ones by 13% in the median and were mostly too high, most of all in the magnets Fe and FeSn, at 1.7 and 2.6 times the measured."}, "notes": ["BoltzTraP2 interpolated the bands from 7676 irreducible k-points. The sums over the Fermi surface are at 300 K, without spin–orbit coupling. The plasma frequency is Drude's, unscreened. All electrons are taken to have one mean free path λ, which isn't calculated. Correlations that make electrons heavier are left out."], "structure": {"cell": {"a": 13.884, "b": 3.818, "c": 6.153, "beta": 105.99}, "sites": [["Cu", "2a", 0, 0, 0], ["Ag", "4i", 0.275, 0, 0.3539], ["Zn", "4i", 0.0866, 0, 0.4415], ["Zn", "4i", 0.1743, 0, 0.9055], ["Zn", "4i", 0.3689, 0, 0.8326], ["Zn", "4i", 0.4593, 0, 0.2723]], "relaxed_in": "r²SCAN", "starting_structure": "a calculated one from the Alexandria database"}, "values": {"plasma_frequency_eV": 8.08, "rms_fermi_velocity_1e5_m_per_s": 13.0, "resistivity_times_mean_free_path_1e-16_ohm_m2": 10.2, "lowest_plasma_frequency_eV": 7.3, "highest_plasma_frequency_eV": 8.52, "resistivity_times_mean_free_path_along_best_axis_1e-16_ohm_m2": 9.36, "resistivity_times_mean_free_path_along_worst_axis_1e-16_ohm_m2": 12.1}, "ground_state": {"method": "r²SCAN", "program": "dft", "energy_above_hull_meV_per_atom": 39, "magnetic_order": "none"}, "notes_on_the_results": {"notes": ["The plasma frequency is 8.52 eV along b, 8.36 at 31° from the normal to the ab plane and 7.30 at 10° from [10−1], with a root mean square of 8.08. On their own k-mesh, these sums have 0.21 states per eV and atom at the Fermi level.", "The resistivity times λ is 9.36 × 10⁻¹⁶ Ω m² along b, 9.67 at 31° from the normal to the ab plane and 12.1 at 10° from [10−1], with a harmonic mean of 10.2."]}, "run_times": {"this_property": ["r²SCAN single point with band energies, 15 runs (11 atoms, 336 k-points): from 15 s (bands at 146 k-points) to 36 s (bands at 1,279 k-points) on 16 vCPUs (AMD EPYC), summing to 6.6 min.", "BoltzTraP2, band interpolation and Boltzmann transport, 4 runs (11 atoms): from 11 s (6 bands, 146 irreducible k-points) to 50 s (7 bands, 2,799 irreducible k-points) on 4 vCPUs (AMD EPYC), summing to 88 s.", "BoltzTraP2, band interpolation and Boltzmann transport (11 atoms, 7 bands, 7,676 irreducible k-points): 2.2 min on 32 vCPUs (AMD EPYC).", "Together these used 3.0 vCPU-hours."]}}